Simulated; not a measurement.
{"material": "amorphous SiO₂/largely crystalline HfO₂ with an oxide layer of 75% Be and 25% Ga", "family": "dipole layers between amorphous silica and largely crystalline hafnia", "design": {"dopant": "Ga", "codopant": "Be", "share": 75}, "added_cations_1e14_per_cm2": {"Be": 5.44, "Ga": 1.81}, "method": "Learned potentials made this structure. NEP89 quenched the two films, and PET-MAD relaxed them, and then, with every mass set to 25 u, melted the middle of the stack at 5000 K, held it at 3200 K for 4.5 ps, cooled it to 1400 K in 9 ps and then to 100 K, and relaxed it. r²SCAN at 500 eV (PAW, Γ point, dipole correction) then relaxed it for up to 12 steps, towards 0.12 eV/Å. Atoms tagged 0 stayed where the potentials put them, and those tagged 2 moved as one body. The undoped stacks' and crystalline oxides' values were calculated beforehand in the DFT code, with the same PAW files. A threshold shift is the vacuum step of a blank, which is the same stack with a layer of HfO₂, less this stack's.", "check_against_measurements": "This method missed its check: for six elements, differences between mean shifts were 0.32 V off, where 0.25 was allowed and predicting no change gives 0.44. That supports a large change's direction, and not its size. The other quantities are unchecked. No measured shift was compared for Be. No measured shift was compared for Ga.", "limits": "There is no silicon channel, gate metal or fixed charge, and the layer was put at the interface by hand. The potentials have no explicit long-range electrostatics. PET-MAD's energies favour large dipoles more than r²SCAN's do, so it probably exaggerates differences between layers. The slab's free faces can set its gap. The melt's height is fixed by an assumed volume for each oxide, which the added thickness mostly repeats.", "note": "This is one small glass. Its step scatters from glass to glass by 0.6 to 1.2 V, depending on the layer, so only the mean of many is a prediction. A state's shares are as the DFT code divides it among the atoms, and another division would give other shares.", "zero_of_the_shifts": "The blank only adds HfO₂ to HfO₂, which should shift nothing, yet its vacuum step lies 0.26 ± 0.05 V from that of the stack with no layer, for an unknown cause. So the zero of these shifts is unsure by about that much, and those from the blank were mostly more negative than the measured ones.", "threshold_shift_of_all_cells_V": {"mean": 0.144, "standard_error": 0.078, "cells": 127, "mean_from_the_stack_with_no_layer": 0.412}, "r2SCAN": {"vacuum_step_hafnia_less_silica_eV": -2.01, "slab_gap_eV": 3.912, "highest_filled_state_shares": {"O": 0.94, "Si": 0.04, "Hf": 0.0, "Be": 0.02, "Ga": 0.0}, "lowest_empty_state_shares": {"O": 0.4, "Si": 0.0, "Hf": 0.6, "Be": 0.0, "Ga": 0.0}, "threshold_shift_V": 0.104, "largest_force_left_eV_per_angstrom": 0.095, "dopants": {"Be": {"effective_coordination_number": 3.17, "oxygen_bond_angstrom": 1.587, "share_of_its_oxygens_on_Si": 0.69, "share_of_its_oxygens_on_Hf": 0.5}, "Ga": {"effective_coordination_number": 4.18, "oxygen_bond_angstrom": 1.916, "share_of_its_oxygens_on_Si": 0.33, "share_of_its_oxygens_on_Hf": 0.78}}, "Si_O_Si_bridges": 42, "oxygens_on_one_Si": 13, "O_O_bonds": 0}, "structure_from_the_learned_potentials": {"cell_angstrom": [10.5, 10.5, 28.0], "elements": "O O O O O Si O Si O O O O Si O Si O Si O Si O O O O Si O Si Si Si O Si O O O Si O Si Si O Si Si O O Si O O Si O Si O O O O O O O Si Si O O O O Si O O O O O O Si O O Si O Hf O O O O Hf Hf O O Hf O O Hf O O Hf O Hf O O O O O Hf O Hf O O O O O O O Hf O O O Hf Hf Hf O O Hf O Hf Hf O O O Hf Hf Hf O O O O O O Hf Hf Hf O O Hf O O O O O O Hf O O Be Be Ga Be O Be Be Be O O O O Ga O O", "tags": "00010111010101100110000000010110111000000010110111001100010111111011110112222121121122112121222212112222122121122112121222111122211211121111121211111111111111111", "positions_angstrom": [[1.98, 3.914, 8.033], [7.871, 2.614, 8.15], [5.545, 5.747, 6.654], [7.274, 9.422, 9.837], [4.013, 0.08, 6.074], [0.144, 0.365, 11.891], [3.637, 5.602, 10.013], [7.973, 5.127, 14.237], [9.98, 6.447, 5.273], [8.719, 1.032, 14.854], [4.756, 4.007, 8.422], [7.042, 10.303, 12.247], [0.583, 4.335, 8.762], [5.08, 8.154, 10.54], [3.734, 8.495, 11.402], [0.914, 9.46, 9.012], [7.845, 2.907, 6.535], [6.674, 4.026, 14.639], [2.03, 10.485, 9.634], [8.814, 4.104, 6.014], [8.344, 1.584, 5.7], [6.611, 7.559, 8.332], [1.002, 4.284, 5.619], [5.262, 9.753, 6.69], [1.362, 9.98, 6.498], [8.335, 0.04, 6.222], [10.143, 5.045, 6.113], [9.649, 2.052, 13.96], [5.351, 8.254, 6.067], [6.699, 7.818, 15.247], [9.195, 3.62, 14.155], [2.798, 0.661, 8.326], [5.618, 1.621, 14.915], [8.028, 10.3, 10.956], [3.064, 0.686, 14.636], [9.176, 7.733, 5.911], [5.084, 4.227, 6.852], [10.095, 8.07, 7.208], [2.203, 3.553, 6.444], [0.196, 9.522, 7.563], [6.27, 3.27, 6.284], [4.989, 9.603, 8.277], [5.783, 2.819, 13.816], [9.394, 0.018, 7.477], [8.407, 1.17, 10.176], [4.616, 4.312, 10.002], [2.123, 1.965, 6.139], [2.351, 5.715, 10.999], [9.516, 9.776, 11.429], [6.06, 4.778, 10.658], [6.756, 10.362, 6.562], [8.835, 9.25, 5.293], [2.603, 7.319, 11.504], [10.106, 2.731, 16.879], [10.26, 2.956, 8.935], [2.582, 0.539, 6.727], [6.294, 7.138, 6.784], [3.076, 9.755, 10.626], [7.734, 7.048, 6.103], [2.446, 4.777, 12.295], [8.396, 3.693, 10.546], [7.221, 4.111, 11.546], [7.908, 5.117, 12.608], [8.998, 5.416, 15.608], [1.112, 0.873, 10.669], [10.331, 5.324, 7.715], [4.052, 3.171, 10.976], [1.025, 5.242, 10.085], [8.766, 2.56, 9.473], [6.604, 2.833, 12.427], [3.7, 4.014, 6.036], [5.95, 8.697, 9.277], [8.733, 7.654, 19.011], [1.787, 7.374, 21.2], [5.285, 0.691, 22.727], [0.037, 1.004, 20.901], [5.284, 3.498, 22.665], [5.305, 2.352, 18.98], [8.788, 2.124, 21.195], [5.478, 1.128, 17.269], [9.739, 1.649, 12.413], [1.785, 0.691, 22.722], [3.606, 3.545, 18.469], [10.389, 10.276, 16.816], [5.288, 8.751, 22.674], [5.288, 7.375, 21.204], [7.17, 10.494, 17.014], [8.882, 10.222, 18.848], [3.538, 10.039, 22.299], [8.688, 4.996, 18.489], [0.038, 10.041, 22.297], [6.502, 5.109, 16.935], [3.536, 1.005, 20.907], [8.787, 5.938, 22.725], [5.282, 5.937, 22.727], [7.041, 8.783, 20.722], [3.631, 9.194, 15.08], [0.036, 6.257, 20.905], [8.889, 1.075, 17.238], [5.415, 7.659, 18.978], [1.785, 5.937, 22.72], [3.536, 6.258, 20.905], [1.783, 3.498, 22.66], [7.036, 6.259, 20.912], [6.622, 9.283, 14.474], [3.53, 3.527, 20.71], [0.034, 4.787, 22.29], [5.387, 10.234, 18.861], [0.036, 8.778, 20.719], [1.51, 5.618, 15.162], [10.381, 3.666, 18.65], [3.533, 4.788, 22.291], [5.285, 2.123, 21.198], [8.739, 2.387, 19.039], [1.817, 8.464, 15.331], [7.038, 10.041, 22.303], [5.198, 4.895, 18.997], [1.785, 2.123, 21.191], [7.162, 9.085, 18.6], [1.79, 8.749, 22.669], [8.785, 3.499, 22.664], [0.032, 3.529, 20.706], [1.756, 6.656, 16.843], [4.992, 6.37, 17.502], [0.167, 9.062, 18.619], [4.172, 3.118, 13.708], [7.035, 3.532, 20.712], [7.037, 1.008, 20.914], [8.788, 8.75, 22.677], [1.771, 2.85, 18.985], [1.857, 10.148, 18.733], [7.035, 4.788, 22.296], [6.973, 3.914, 18.686], [3.563, 9.217, 18.63], [7.077, 2.644, 17.028], [8.791, 0.692, 22.724], [0.231, 4.205, 15.504], [3.964, 2.499, 16.708], [3.427, 7.795, 17.192], [7.337, 7.753, 16.814], [4.162, 10.158, 16.72], [3.545, 8.781, 20.717], [5.107, 7.554, 15.528], [8.788, 7.377, 21.205], [0.58, 5.06, 17.427], [1.63, 7.543, 19.007], [6.694, 3.843, 16.146], [1.656, 0.987, 14.114], [0.048, 9.001, 15.446], [5.984, 9.521, 13.012], [0.997, 10.445, 13.2], [3.463, 3.648, 12.316], [8.124, 10.04, 14.399], [3.954, 1.963, 15.05], [9.074, 8.884, 14.525], [4.402, 8.997, 12.91], [10.373, 7.65, 16.946], [0.722, 2.247, 14.511], [8.827, 6.537, 17.368], [7.242, 6.603, 14.382], [3.277, 5.264, 17.413]]}, "structure_after_r2SCAN": {"cell_angstrom": [10.5, 10.5, 28.0], "elements": "O O O O O Si O Si O O O O Si O Si O Si O Si O O O O Si O Si Si Si O Si O O O Si O Si Si O Si Si O O Si O O Si O Si O O O O O O O Si Si O O O O Si O O O O O O Si O O Si O Hf O O O O Hf Hf O O Hf O O Hf O O Hf O Hf O O O O O Hf O Hf O O O O O O O Hf O O O Hf Hf Hf O O Hf O Hf Hf O O O Hf Hf Hf O O O O O O Hf Hf Hf O O Hf O O O O O O Hf O O Be Be Ga Be O Be Be Be O O O O Ga O O", "tags": "00010111010101100110000000010110111000000010110111001100010111111011110112222121121122112121222212112222122121122112121222111122211211121111121211111111111111111", "positions_angstrom": [[1.98, 3.914, 8.033], [7.871, 2.614, 8.15], [5.545, 5.747, 6.654], [7.198, 9.449, 9.911], [4.013, 0.08, 6.074], [0.098, 0.506, 11.821], [3.534, 5.678, 9.925], [7.901, 5.5, 13.939], [9.98, 6.447, 5.273], [8.62, 1.397, 14.538], [4.756, 4.007, 8.422], [7.131, 10.471, 12.295], [0.583, 4.335, 8.762], [5.039, 8.104, 10.492], [3.71, 8.524, 11.327], [0.914, 9.46, 9.012], [7.845, 2.907, 6.535], [6.624, 4.374, 14.358], [2.027, 10.496, 9.608], [8.814, 4.104, 6.014], [8.344, 1.584, 5.7], [6.611, 7.559, 8.332], [1.002, 4.284, 5.619], [5.262, 9.753, 6.69], [1.362, 9.98, 6.498], [8.335, 0.04, 6.222], [10.143, 5.045, 6.113], [9.603, 2.386, 13.678], [5.351, 8.254, 6.067], [6.643, 8.13, 15.006], [9.165, 3.951, 13.804], [2.798, 0.661, 8.326], [5.602, 1.89, 14.695], [8.02, 10.381, 10.915], [3.014, 0.98, 14.378], [9.176, 7.733, 5.911], [5.084, 4.227, 6.852], [10.095, 8.07, 7.208], [2.203, 3.553, 6.444], [0.196, 9.522, 7.563], [6.27, 3.27, 6.284], [4.989, 9.603, 8.277], [5.773, 3.097, 13.621], [9.394, 0.018, 7.477], [8.321, 1.253, 10.149], [4.556, 4.422, 9.946], [2.123, 1.965, 6.139], [2.27, 5.801, 10.938], [9.52, 9.886, 11.349], [5.992, 4.977, 10.52], [6.756, 10.362, 6.562], [8.835, 9.25, 5.293], [2.544, 7.395, 11.449], [10.039, 3.104, 16.539], [10.26, 2.956, 8.935], [2.582, 0.539, 6.727], [6.294, 7.138, 6.784], [3.101, 9.795, 10.564], [7.734, 7.048, 6.103], [2.356, 4.875, 12.235], [8.381, 3.848, 10.418], [7.195, 4.345, 11.356], [7.857, 5.453, 12.321], [8.93, 5.763, 15.27], [1.168, 0.907, 10.666], [10.331, 5.324, 7.715], [4.016, 3.289, 10.932], [0.955, 5.284, 10.06], [8.756, 2.625, 9.457], [6.611, 3.061, 12.249], [3.7, 4.014, 6.036], [5.93, 8.685, 9.268], [8.674, 8.056, 18.705], [1.716, 7.798, 20.853], [5.213, 1.116, 22.38], [-0.035, 1.429, 20.554], [5.212, 3.923, 22.318], [5.246, 2.758, 18.659], [8.716, 2.548, 20.848], [5.432, 1.504, 16.975], [9.765, 1.879, 12.163], [1.713, 1.116, 22.375], [3.534, 3.93, 18.133], [10.343, 10.654, 16.399], [5.217, 9.176, 22.326], [5.217, 7.8, 20.857], [7.105, 10.873, 16.717], [8.855, 10.612, 18.476], [3.466, 10.464, 21.952], [8.622, 5.392, 18.158], [-0.033, 10.466, 21.95], [6.416, 5.5, 16.624], [3.465, 1.43, 20.56], [8.716, 6.363, 22.378], [5.211, 6.362, 22.38], [6.97, 9.208, 20.375], [3.594, 9.434, 14.888], [-0.035, 6.682, 20.558], [8.836, 1.439, 16.856], [5.306, 8.064, 18.641], [1.714, 6.362, 22.373], [3.465, 6.683, 20.558], [1.712, 3.923, 22.313], [6.965, 6.684, 20.565], [6.406, 9.623, 14.362], [3.459, 3.952, 20.363], [-0.037, 5.212, 21.942], [5.328, 10.634, 18.575], [-0.035, 9.203, 20.372], [1.444, 5.98, 14.816], [10.307, 4.047, 18.295], [3.461, 5.212, 21.944], [5.214, 2.548, 20.851], [8.669, 2.79, 18.705], [1.724, 8.786, 15.015], [6.967, 10.466, 21.956], [5.117, 5.281, 18.685], [1.714, 2.548, 20.844], [7.104, 9.487, 18.275], [1.719, 9.174, 22.322], [8.714, 3.924, 22.316], [-0.04, 3.954, 20.359], [1.646, 7.047, 16.472], [4.883, 6.731, 17.2], [0.114, 9.467, 18.235], [4.165, 3.404, 13.567], [6.963, 3.957, 20.365], [6.966, 1.433, 20.566], [8.717, 9.175, 22.33], [1.7, 3.246, 18.648], [1.794, 10.555, 18.367], [6.964, 5.213, 21.949], [6.906, 4.31, 18.356], [3.491, 9.604, 18.295], [7.025, 3.034, 16.708], [8.72, 1.117, 22.377], [0.17, 4.572, 15.161], [3.889, 2.843, 16.404], [3.335, 8.2, 16.808], [7.294, 8.101, 16.541], [4.131, 10.515, 16.442], [3.474, 9.206, 20.37], [5.062, 7.772, 15.283], [8.717, 7.802, 20.858], [0.476, 5.457, 17.079], [1.592, 7.966, 18.667], [6.661, 4.245, 15.858], [1.577, 1.279, 14.009], [-0.021, 9.469, 14.921], [5.881, 9.733, 12.894], [0.78, 10.635, 13.267], [3.404, 3.796, 12.231], [7.925, 10.383, 13.943], [3.904, 2.249, 14.798], [8.872, 9.227, 14.241], [4.369, 9.142, 12.773], [10.291, 8.031, 16.616], [0.675, 2.571, 14.246], [8.8, 6.933, 17.074], [7.166, 6.969, 14.058], [3.168, 5.647, 17.108]]}, "run_times": ["melt and quench of 2 cells with the learned potential PET-MAD, 64 runs (161 atoms): 1,880 to 5,848 s each on 4 vCPUs (AMD EPYC, Intel Xeon).", "r²SCAN relaxation, 127 runs (161 atoms): 128 to 845 s each on 16 vCPUs (AMD EPYC, Intel Xeon).", "HSE06 single point, 4 runs (161 atoms): 317 to 617 s each on 16 vCPUs (AMD EPYC)."]}